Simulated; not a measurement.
{"formula": "YAl3(BO3)4", "space_group": "R32", "property": "doping limits", "method": {"name": "r²SCAN supercells of the charged native defects, at one k-point, corrected for their size, and set against HSE06's band edges", "program": "VASP 6.6.1, with our DFT code for the band edges and the permittivity, and pydefect 0.10.1 for the correction", "known_error": "Where two crystals' limits differed by 0.75 eV or more, the one with the lower value had reached the higher measured carrier density in 26 of 26 p-type pairs, mostly against three oxides, and 36 of 47 n-type ones, and in wide gaps the limits can be too hopeful by 0.7 eV or more."}, "notes": ["A limit is the Fermi level at which the first of these native defects costs nothing, and says nothing of whether a dopant dissolves or is shallow.", "The remaining notes are on the crystal's structure and ground state.", "The gap in r²SCAN is typically 20 to 30% too narrow, by our tests."], "caution": "Some of these results are doubtful; see the notes after them.", "values": {"host_band_gap_eV": 7.37, "p_type_limit_above_valence_band_eV": 1.17, "n_type_limit_below_conduction_band_eV": 1.72, "growth_for_these_limits": "the best for each doping", "are_only_lower_bounds": true}, "structure": {"cell": {"a": 9.286, "c": 7.225}, "sites": [["Y", "3a", 0, 0, 0], ["Al", "9d", 0.4442, 0, 0], ["B", "3b", 0, 0, 0.5], ["B", "9e", 0.557, 0, 0.5], ["O", "9e", 0.1488, 0, 0.5], ["O", "9e", 0.4087, 0, 0.5], ["O", "18f", 0.0331, 0.816, 0.1881]], "relaxed_in": "r²SCAN", "starting_structure": "a calculated one from the Materials Project"}, "ground_state": {"method": "r²SCAN", "program": "our DFT code", "energy_above_hull_meV_per_atom": 0, "magnetic_order": "none"}, "notes_on_the_results": {"notes": ["The limits are from vacancies of Y, Al, B and O; the vacancy of a whole BO₃ ion; interstitial Y, Al, B and O; the antisites O on Y, O on Al, O on B, Y on O, Al on O and B on O. Net charges are in brackets, with any spin. With its electrons paired, each is taken at its usual charges, or, if it has none, at growing charges of both signs, up to one that is too great for it, and beyond 4 only as far as its ions' full charges lead. Unpaired electrons are tried where one of those states has a level for them. A listed state needn't be the defect's stable one anywhere in the gap, and at a high charge may include carriers that the host traps beside it. No molecular ion was calculated as an interstitial. The supercell has 120 atoms, and its images lie 11.0 Å apart. There, at one mean-value k-point, away from Γ, VASP relaxed 178 defect structures with PBEsol, and then, with r²SCAN, each defect's best at each charge that it held. A relaxation stops, often at its first step in the second functional, once it is predicted to gain under 4 meV more in the first or 8 meV in the second, and that gain is counted. One that runs out of steps may have up to 50 meV left. The size correction (after Kumagai and Oba) uses a static permittivity of 9.8 to 10.9 by axis.", "Aligned by the mean electrostatic potential, HSE06's valence-band top lies 0.94 eV below r²SCAN's, and its conduction-band bottom 0.32 eV above r²SCAN's, whose gap is 6.11 eV with the supercell's settings. The chemical potentials are bounded by the crystal's competing phases, calculated in our DFT code with r²SCAN at 0 K, and by O₂ at 1000 K and 1 bar, with free energies from CODATA and the NIST-JANAF tables. Any lower form of its own formula is ignored.", "p-type limit: 1.17 eV, counted from the valence-band top into the gap. With the Fermi level there, the O vacancy (2+) costs nothing. This is in the growth that favours p-type doping most, with chemical potentials, counted from the elements at 0 K, of −9.16 eV for Y, −6.81 eV for Al, −4.71 eV for B and −1.10 eV for O, in equilibrium with O₂ gas at 1000 K and 1 bar, solid Al₄B₆O₁₅ from the Materials Project and solid B₂O₃ from the Materials Project.", "In that growth, with the Fermi level at the valence-band top, the formation energies, in the order in which the donors would pin it, are −2.35 eV for the O vacancy (2+), −3.16 eV for the BO₃ vacancy (3+), −2.08 eV for interstitial B (3+), −1.74 eV for interstitial Al (3+), −2.54 eV for B on O (5+), −1.29 eV for Y on O (5+), −0.73 eV for Al on O (5+), 0.96 eV for B on O (4+, spin 1/2), 1.60 eV for Al on O (4+, spin 1/2), 2.34 eV for Y on O (4+, spin 1/2), 2.21 eV for B on O (3+), 2.38 eV for interstitial Y (3+), 1.82 eV for the BO₃ vacancy (2+, spin 1/2), 3.69 eV for Al on O (3+), 2.71 eV for interstitial B (2+, spin 1/2), 3.24 eV for interstitial Al (2+, spin 1/2), 7.07 eV for Y on O (3+), 2.53 eV for the O vacancy (+, spin 1/2), 5.51 eV for B on O (2+, spin 1/2), 7.01 eV for interstitial Y (2+, spin 1/2), 8.27 eV for Al on O (2+, spin 1/2), 8.75 eV for O on Y (2+, spin 3/2), 4.83 eV for O on B (+), 10.50 eV for Y on O (2+, spin 1/2), 7.51 eV for O on Al (+, spin 1), 8.58 eV for O on Y (+, spin 1), 9.04 eV for B on O (+), 12.34 eV for Al on O (+) and 16.12 eV for Y on O (+). Where a defect costs more at a greater charge, by these energies it never takes that charge with the Fermi level in the gap. For a lower form of Al on O (5+) there is only a rough estimate from PBEsol, by which it would pin the Fermi level later. Around the O vacancy (2+), one O atom nearby moves 1.4 Å, to lie between two empty sites, and then has 2 B at 1.43 Å.", "n-type limit: 1.72 eV, counted from the conduction-band bottom into the gap. With the Fermi level there, the Y vacancy (3−) costs nothing. This is in the growth that favours n-type doping most, with chemical potentials, counted from the elements at 0 K, of −3.75 eV for Y, −1.78 eV for Al, −0.16 eV for B and −4.33 eV for O, in equilibrium with solid YBO₃ from the Materials Project, solid B₆O from the Materials Project and solid Al₅O₆(BO₃) from the Materials Project.", "In that growth, with the Fermi level at the conduction-band bottom, the formation energies, in the order in which the acceptors would pin it, are −5.17 eV for the Y vacancy (3−), −3.27 eV for the Al vacancy (3−), −2.73 eV for the B vacancy (3−), −3.79 eV for O on Y (5−), −1.45 eV for interstitial O (2−), −3.36 eV for O on B (5−), −1.73 eV for interstitial O (3−, spin 1/2), −2.69 eV for O on Al (5−), −1.84 eV for O on Y (4−, spin 1/2), −0.39 eV for O on Al (4−, spin 1/2), −0.07 eV for the Y vacancy (2−, spin 1/2), 0.11 eV for O on B (4−, spin 1/2), 0.27 eV for B on O (3−), 0.62 eV for B on O (2−, spin 1/2), 1.12 eV for O on Y (3−), 0.89 eV for the B vacancy (2−, spin 1/2), 1.99 eV for O on B (3−), 1.44 eV for the Al vacancy (2−, spin 1/2), 2.99 eV for O on Al (3−), 6.72 eV for Al on O (4−, spin 1/2), 6.77 eV for Al on O (3−), 5.46 eV for O on Y (2−, spin 1/2), 2.75 eV for B on O (−), 5.86 eV for O on B (2−, spin 1/2), 3.58 eV for interstitial O (−, spin 1/2), 7.16 eV for O on Al (2−, spin 1/2), 7.34 eV for Al on O (2−, spin 1/2), 11.24 eV for Y on O (3−), 11.87 eV for Y on O (2−, spin 1/2), 7.84 eV for Al on O (−), 10.24 eV for O on B (−), 10.71 eV for O on Y (−), 11.67 eV for O on Al (−) and 12.06 eV for Y on O (−). Around the Y vacancy (3−), its 6 nearest O (at first 2.32 Å away) move about 0.15 Å outwards.", "HSE06 often falls short in a gap this wide. DD-RSH-CAM, a hybrid whose exact exchange follows the crystal's screening in r²SCAN, puts the band edges 9.6 eV apart, by our DFT code and without spin–orbit coupling. In oxides that is often 0.5 eV or more too wide. With its edges in place of HSE06's, the same defects would give a p-type limit of 2.68 eV and an n-type limit of 2.49 eV. That can't be trusted across so large a difference, but the limits from HSE06 are probably too hopeful.", "O on Y (3+), O on Al (3+), O on Al (2+), O on B (3+) and O on B (2+) are left out, since each doesn't hold that charge here, and takes electrons from the valence band or from distant atoms. Whether a defect holds a charge was tested only in PBEsol or r²SCAN, so a state that is left out might be held with the Fermi level between r²SCAN's band edge and HSE06's. One of the runs for each of O on Y (5−), O on Al (5−), O on B (3−) and O on B (5−) gave no usable energy, so a cheaper form may have been missed. A hole or an electron in a wide orbital that is made of a band's own states is taken to move with that band's edge from r²SCAN to HSE06. The formation energies above include that change, which is 1.87 eV for O on Y (+, spin 1) and 2.81 eV for O on Y (2+, spin 3/2)."]}, "run_times": {"this_property": ["Our DFT code, r²SCAN single point (20 atoms, 4×4×4 k-mesh): 9 s on 4 vCPUs (AMD EPYC).", "Our DFT code, HSE06 single point with band energies (20 atoms, 28 k-points, bands at 4 k-points): 42 s on 16 vCPUs (AMD EPYC).", "Our DFT code, r²SCAN single point with band energies (20 atoms, 100 k-points, bands at 4 k-points): 10 s on 4 vCPUs (AMD EPYC).", "Our DFT code, r²SCAN DFPT Γ-point phonons, permittivity and Born charges with their ground state (20 atoms, 4×4×4 k-mesh, further k-points of its own for the field's response): 20 s on 16 vCPUs (AMD EPYC).", "pydefect, finite-size charge corrections, 240 runs: 2 to 4 s each on 4 vCPUs, summing to 8.5 min.", "Our DFT code, r²SCAN DFPT permittivity and Born charges with their ground state (20 atoms, 4×4×4 k-mesh, further k-points of its own for the field's response): 10 s on 16 vCPUs (AMD EPYC).", "Our DFT code, RPA@r²SCAN dielectric matrix at one q-point with its ground state (20 atoms, 4 k-points, 750 empty bands, 150 eV screening cutoff): 21 s on 16 vCPUs (AMD EPYC).", "Our DFT code, DD-RSH-CAM single point (20 atoms, 28 k-points): 16 s on 16 vCPUs (AMD EPYC 9R45).", "Our DFT code, DD-RSH-CAM's screened stand-in single point with band energies (20 atoms, 28 k-points, bands at 4 k-points): 45 s on 16 vCPUs (AMD EPYC).", "Its runs, timed or not, include those on the perfect crystal, and any on an element, but not those behind its hull of competing phases."]}}